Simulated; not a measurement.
{"material": "amorphous Si₇₇Zr₁₂Ba₁₁ oxynitride with 47% N", "family": "silicate glasses and oxynitrides", "design": {"base": "Si", "second": "Ba", "second_percent": 11, "third": "Zr", "third_percent": 12, "fourth": null, "fourth_percent": 0, "nitrogen": 47}, "nominal_atomic_percent": {"Ba": 4.35, "N": 28.43, "O": 32.05, "Si": 30.43, "Zr": 4.74}, "method": "One cell of this glass, which learned potentials quenched from the melt and DFT then relaxed. One cell's values scatter about the glass's. Springs kept the hot anions from pairing. So fast a quench leaves more disorder than a real glass has, and the composition may really crystallise or unmix. VASP then calculated the cells in r²SCAN+rVV10 at one k-point, without spin. A cell counts as relaxed if no force is over 0.15 eV/Å. A learned potential proposes how the ions follow a strain or a field, and directions in which it slides are pinned. That can leave one cell's modulus a fifth too high. The moduli are Voigt's averages, an upper bound. Neighbours are counted within 1.32 times the cation's usual distance to its three nearest anions, and their means are over the cations. The mean bond length averages each kind of bond's median. The formation energy is from the elements' crystals and molecules, whose runs had their own cutoff and k-meshes, with no correction. The electrons' responses are plain r²SCAN's. The spectrum is of independent electrons on a finer mesh, with the empty bands raised by HSE06's shift. Tauc's line is fitted where α is 30,000 to 200,000 per cm, and no gap is given where it ends well below the cells' lowest transitions. The index is at 633 nm, from ε∞ in a finite field, with that spectrum's dispersion.", "check_against_measurements": {"summary": "Against measurements on dense films and bulk glasses of oxides and oxynitrides, this method's mean error, and its root-mean-square error in a change, were: density 1% low and 5% (45 cases); Young's modulus 18% low and 21% (29 cases); index 1% high and 3% (34 cases); dielectric constant κ 3% low and 37% (76 cases); Tauc gap 13% low and 23% (31 cases, and 1 with no value). Over amorphous materials of all sorts, they were 1% high and 2% for 50 bond lengths, and 1% high and 13% for 53 coordination numbers. No formation energy or thermal conductivity was compared.", "properties": {"density": {"bar": "met", "least_change_taken_as_resolved": "12%"}, "Young's modulus": {"bar": "missed, with an error in a change of 21% (23% among films), against a bar of 11% and 64% for predicting no change", "least_change_taken_as_resolved": "26%"}, "refractive index": {"bar": "missed, with an error in a change of 4.1% among films, against a bar of 3.5% and 19% for predicting no change", "least_change_taken_as_resolved": "7%"}, "dielectric constant κ": {"bar": "missed, with an error in a change of 37% (45% among films), against a bar of 15% and 90% for predicting no change", "least_change_taken_as_resolved": "57%"}, "Tauc gap": {"bar": "missed, with an error in a change of 23%, against a bar of 9% and 39% for predicting no change", "least_change_taken_as_resolved": "26%"}, "mean bond length": {"bar": "missed, with an error in a change of 2.7% among films, against a bar of 2% and 22% for predicting no change", "least_change_taken_as_resolved": "4%"}, "mean coordination number": {"bar": "missed, with an error in a change of 13% (15% among films), against a bar of 10% and 69% for predicting no change", "least_change_taken_as_resolved": "17%"}}}, "atoms_in_the_cell": {"Ba": 4, "N": 28, "O": 32, "Si": 30, "Zr": 5}, "density_g_per_cm3": 3.552, "youngs_modulus_gpa": 120.095, "mean_coordination": 4.59, "mean_bond_length_angstrom": 1.97, "formation_energy_ev_per_atom": -2.13, "static_dielectric_constant": 9.77, "refractive_index": 1.895, "tauc_gap_ev": 4.195, "bulk_modulus_gpa": 91.022, "shear_modulus_gpa": 46.909, "electronic_dielectric_constant": 3.487, "hse06_gap_between_levels_at_gamma_ev": 3.949, "failures": [], "structure_from_the_learned_potential": {"cubic_cell_side_angstrom": 10.902, "positions_angstrom": {"Ba": [[6.024, 4.588, 4.6], [3.777, 1.701, 2.612], [6.489, 3.394, 0.15], [1.662, 8.517, 0.956]], "N": [[8.073, 10.854, 2.666], [0.218, 2.098, 7.199], [9.641, 2.417, 9.804], [2.7, 4.869, 2.42], [9.657, 6.797, 4.149], [0.723, 5.074, 5.547], [1.799, 10.72, 7.809], [3.237, 2.187, 7.778], [3.095, 8.306, 6.565], [0.498, 8.226, 5.673], [2.941, 6.027, 10.553], [7.799, 7.232, 0.967], [10.677, 4.478, 2.874], [3.531, 3.326, 0.235], [9.338, 4.869, 0.351], [3.95, 7.469, 2.423], [0.926, 6.606, 8.61], [1.22, 6.89, 3.42], [3.564, 6.254, 4.932], [9.894, 10.493, 6.526], [4.951, 8.866, 4.643], [1.212, 2.544, 1.5], [8.588, 8.322, 6.322], [6.615, 4.265, 8.338], [6.18, 9.198, 1.918], [4.129, 0.133, 6.14], [8.153, 0.128, 10.798], [7.086, 10.551, 5.553]], "O": [[5.634, 0.574, 3.955], [7.913, 5.728, 6.04], [10.614, 1.043, 3.203], [5.955, 10.196, 10.211], [10.304, 0.129, 9.029], [6.068, 7.016, 9.541], [10.297, 8.984, 2.944], [4.331, 9.655, 8.29], [1.511, 1.763, 9.844], [5.587, 6.931, 6.581], [2.454, 4.892, 7.775], [9.044, 2.554, 1.727], [10.694, 0.356, 0.704], [10.343, 8.626, 8.266], [8.172, 1.889, 4.168], [3.498, 0.375, 10.013], [8.854, 6.622, 9.207], [1.605, 2.922, 4.133], [7.22, 7.498, 4.051], [3.76, 2.86, 5.358], [5.109, 5.385, 1.098], [7.823, 4.63, 2.68], [9.985, 4.367, 8.441], [5.89, 2.234, 6.571], [10.362, 7.441, 10.792], [1.97, 10.867, 2.164], [6.613, 1.573, 8.992], [8.39, 2.436, 7.274], [0.992, 4.206, 10.184], [5.972, 1.138, 1.31], [4.008, 8.754, 10.824], [7.6, 10.165, 8.141]], "Si": [[7.133, 0.09, 9.425], [2.008, 5.492, 9.277], [10.439, 7.302, 9.128], [2.902, 6.385, 3.359], [0.733, 0.917, 1.92], [1.957, 2.903, 10.896], [3.182, 9.88, 7.128], [6.936, 10.781, 1.272], [4.387, 9.945, 9.85], [7.27, 0.534, 4.128], [0.037, 5.623, 4.107], [9.792, 2.777, 8.012], [10.188, 4.002, 10.04], [1.341, 3.733, 2.759], [5.056, 8.545, 3.009], [0.07, 8.002, 4.045], [6.857, 2.721, 7.8], [3.532, 4.925, 0.803], [8.941, 6.527, 0.01], [9.192, 4.214, 2.025], [4.272, 1.851, 6.53], [8.216, 9.992, 6.656], [4.355, 7.554, 5.721], [2.572, 1.081, 8.821], [0.136, 0.404, 7.571], [8.316, 7.038, 5.211], [9.725, 0.79, 10.381], [10.228, 8.811, 6.655], [5.375, 10.398, 5.228], [9.097, 1.403, 2.869]], "Zr": [[6.928, 6.158, 7.939], [5.458, 7.303, 0.43], [1.762, 6.617, 6.538], [8.291, 8.349, 2.568], [1.8, 3.337, 6.191]]}}, "structure_relaxed_by_dft": {"cubic_cell_side_angstrom": 10.877, "positions_angstrom": {"Ba": [[5.968, 4.608, 4.553], [3.781, 1.702, 2.609], [6.478, 3.386, 0.116], [1.663, 8.499, 0.928]], "N": [[8.051, 10.835, 2.653], [0.237, 2.105, 7.184], [9.63, 2.42, 9.783], [2.689, 4.833, 2.441], [9.631, 6.802, 4.123], [0.738, 5.099, 5.536], [1.796, 10.695, 7.801], [3.239, 2.194, 7.762], [3.091, 8.286, 6.58], [0.519, 8.233, 5.639], [2.99, 6.015, 10.564], [7.742, 7.222, 0.964], [10.641, 4.453, 2.879], [3.53, 3.307, 0.236], [9.317, 4.874, 0.358], [3.935, 7.44, 2.415], [0.948, 6.61, 8.656], [1.195, 6.875, 3.362], [3.522, 6.25, 4.931], [9.865, 10.477, 6.504], [4.918, 8.846, 4.628], [1.216, 2.518, 1.508], [8.572, 8.301, 6.279], [6.61, 4.236, 8.326], [6.154, 9.188, 1.909], [4.099, 0.144, 6.111], [8.141, 0.123, 10.771], [7.064, 10.524, 5.537]], "O": [[5.615, 0.576, 3.942], [7.901, 5.689, 6.012], [10.59, 1.034, 3.203], [5.947, 10.179, 10.212], [10.264, 0.137, 8.994], [6.047, 6.956, 9.515], [10.274, 8.984, 2.911], [4.357, 9.673, 8.261], [1.5, 1.762, 9.823], [5.574, 6.905, 6.55], [2.465, 4.901, 7.78], [9.026, 2.548, 1.708], [10.683, 0.335, 0.698], [10.325, 8.599, 8.226], [8.157, 1.892, 4.165], [3.481, 0.369, 10.007], [8.83, 6.609, 9.18], [1.571, 2.89, 4.152], [7.177, 7.455, 4.03], [3.76, 2.875, 5.337], [5.113, 5.332, 1.159], [7.791, 4.617, 2.679], [9.973, 4.373, 8.419], [5.884, 2.224, 6.533], [10.309, 7.455, 10.785], [1.982, 10.821, 2.175], [6.604, 1.55, 8.945], [8.39, 2.414, 7.247], [1.002, 4.213, 10.187], [5.963, 1.159, 1.309], [4.0, 8.718, 10.784], [7.569, 10.1, 8.123]], "Si": [[7.127, 0.075, 9.4], [2.039, 5.493, 9.294], [10.414, 7.298, 9.121], [2.877, 6.368, 3.352], [0.736, 0.892, 1.924], [1.953, 2.889, 0.004], [3.179, 9.866, 7.115], [6.908, 10.754, 1.255], [4.384, 9.923, 9.83], [7.253, 0.535, 4.116], [0.034, 5.624, 4.084], [9.783, 2.778, 7.994], [10.167, 4.006, 10.025], [1.327, 3.702, 2.77], [5.03, 8.538, 2.991], [0.077, 8.005, 4.017], [6.855, 2.7, 7.759], [3.536, 4.89, 0.84], [8.896, 6.525, 0.017], [9.163, 4.205, 2.023], [4.265, 1.856, 6.507], [8.195, 9.966, 6.636], [4.334, 7.539, 5.708], [2.569, 1.086, 8.805], [0.138, 0.41, 7.543], [8.284, 7.009, 5.188], [9.705, 0.79, 10.361], [10.208, 8.798, 6.615], [5.352, 10.374, 5.216], [9.075, 1.4, 2.858]], "Zr": [[6.92, 6.123, 7.907], [5.422, 7.242, 0.43], [1.762, 6.616, 6.563], [8.27, 8.324, 2.57], [1.803, 3.334, 6.171]]}}, "run_times": ["melt and quench on the learned potential PET-MAD-S 1.6 (with VASP's single points, to correct its pressure), 6 runs (98 to 99 atoms): 5,404 to 7,502 s each on 4 vCPUs (AMD EPYC).", "r²SCAN+rVV10 relaxation in VASP, 6 runs (98 to 99 atoms): 355 to 1,471 s each on 16 vCPUs (AMD EPYC).", "r²SCAN response to a field in VASP, 4 runs (98 to 99 atoms): 1,247 to 1,582 s each on 16 vCPUs (AMD EPYC).", "r²SCAN+rVV10 force constants in VASP, 4 runs (98 to 99 atoms): 476 to 1,558 s each on 16 vCPUs (AMD EPYC).", "r²SCAN+rVV10 elastic constants in VASP, 6 runs (98 to 99 atoms): 792 to 1,248 s each on 16 vCPUs (AMD EPYC, Intel Xeon).", "HSE06 levels in VASP, 4 runs (98 to 99 atoms): 211 to 470 s each on 16 vCPUs (AMD EPYC).", "r²SCAN optical spectrum in VASP, 4 runs (98 to 99 atoms): 476 to 793 s each on 16 vCPUs (AMD EPYC).", "r²SCAN response to a field in VASP (again, by damped steps, as the Born charges had missed their sum rule) (99 atoms): 1,949 s on 16 vCPUs (AMD EPYC)."]}